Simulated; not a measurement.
{"formula": "YZr4N4", "space_group": "I4/m", "property": "optical response and colour of a metal", "method": {"name": "r²SCAN", "program": "dft", "known_error": "In our tests on 21 metals, its reflectance near 633 nm missed the measured one by 4 percentage points in the median, but by 19 to 28 in copper, TiN and AuAl₂, and in an earlier test by 38 in VN."}, "notes": ["The spectrum is that of independent particles, without local fields or spin–orbit coupling. The free electrons' damping isn't calculated, but taken as 0.1 eV. The transitions between bands are smeared by 0.1 eV, and their lifetimes, which would smooth peaks and dips, are left out.", "A reflectance is a flat surface's at normal incidence, and the colour is that of its mirror reflection in daylight. They and ε are means over polarisations. The film is free-standing and has that mean ε, and the sunlight is AM1.5G. The sphere is far smaller than the wavelength, and a value for a range is a mean over photon energy.", "The lowest plasmon is taken as the first energy at which ε₁ rises through zero with an ε₂ under 2, or under 5 if that zero is sharp. The strongest peak of energy loss can lie far higher. Over 8 eV ε₁ often grazes zero, so the plasmon can be many eV wide, and another zero could have counted. Its energy hasn't been tested against measurement."], "structure": {"cell": {"a": 7.426, "c": 4.574}, "sites": [["Y", "2a", 0, 0, 0], ["Zr", "8h", 0.1847, 0.3888, 0], ["N", "8h", 0.1014, 0.6922, 0]], "relaxed_in": "r²SCAN", "starting_structure": "a calculated one from the Alexandria database"}, "values": {"unscreened_plasma_energy_of_free_electrons_eV": 4.14, "least_unscreened_plasma_energy_over_polarisations_eV": 3.73, "polarisation_of_plasmon_and_onset": "along c", "lowest_plasmon_eV": 14.48, "interband_onset_eV": null, "reflectance_percent": {"450 nm": 51, "550 nm": 64, "633 nm": 63, "650 nm": 63}, "permittivity_at_633_nm": {"ε1": -8.5, "ε2": 19}, "interband_ε2": {"0.5 eV": 61, "0.75 eV": 51, "1 eV": 39, "1.25 eV": 26, "1.5 eV": 21, "2 eV": 18, "3 eV": 6.4, "5 eV": 4.5}, "plasmonic_quality_−ε1/ε2_at_633_nm": 0.45, "colour_CIELAB": {"L*": 83, "a*": -5, "b*": 10, "C*": 11}, "sunlight_absorbed_by_an_opaque_piece_percent": 37, "daylight_through_a_10_nm_film_percent": 29, "width_of_hyperbolic_range_eV": 0.0, "absorption_of_a_small_sphere_in_water_um2_per_um3": {"400 to 700 nm": 27, "700 to 1350 nm": 5.5}, "mean_interband_ε2_from_800_to_2500_nm": 39}, "ground_state": {"method": "r²SCAN", "program": "dft", "energy_above_hull_meV_per_atom": 37, "magnetic_order": "none"}, "notes_on_the_results": {"notes": ["The free electrons' plasma energy is 4.14 eV (3.7 across c and 4.9 along c). The plasmon is given for light polarised along c, where the crystal conducts best. That polarisation's ε₁ first rises through zero at 3.19 eV, but with an ε₂ of 5.0 that is too damped to count as a plasmon. With such a loss a zero counts only if its width is under a fifth of its energy, and this one's width is 2.65 eV. The lowest zero that is sharp, or has little loss, is the plasmon at 14.48 eV.", "For light polarised along c, the ε₂ of the transitions between bands is already over 1 at 0.3 eV, the lowest energy that is looked at, so no onset is given. A clear window, in which it stays under 1 just above the plasmon, is looked for only where the plasmon lies under 5 eV.", "At 633 nm, depending on the polarisation, it reflects 64% across c and 60% along c, a contrast of 4 points.", "Between 0.5 and 5 eV, a small sphere of it in water absorbs with its most prominent peak at 3.52 eV, where its cross-section for each volume is 58 μm² per μm³ and ε is −1.3 + 5.4i for the polarisation that absorbs most. The sphere's plasmon needs ε₁ near −3.5 and a small ε₂.", "From 3.58 eV to 3.86 eV, ε₁ is negative for one polarisation and positive for another, and that is the widest of several such stretches. But to count as hyperbolic it has to be larger in size than ε₂ in both, and no such range is 0.05 eV wide. Within that stretch it comes nearest at 3.66 eV, where ε is −0.85 + 5.0i across c and 0.63 + 3.8i along c."]}, "run_times": {"this_property": ["r²SCAN single point with independent-particle optics (9 atoms, 500 k-points, 65 empty bands): 15 min on 4 vCPUs (AMD EPYC)."]}}